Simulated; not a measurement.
{"formula": "C12H7Br3O", "space_group": "P-1", "property": "band gap", "method": {"name": "HSE06, without phonons or spin–orbit coupling, but for the values that name the coupling", "program": "dft", "known_error": "In our tests on crystals of molecules or rare-gas atoms, HSE06's gap was 2 to 4.6 eV narrower than our G₀W₀'s and 3.8 narrower than one measured band gap, though 0.3 above one edge of absorption."}, "notes": ["HSE06's band edges were sought on its k-mesh, at points where the ground state's bands lie at or near their edges, and where its own levels pointed to a narrower gap. So a place that symmetry doesn't fix is usually taken from those bands, and is only rough.", "Coordinates of k are in the reciprocal axes of the conventional cell."], "values": {"band_gap_eV": 4.43, "gap_type": "indirect", "valence_top_at": "zone-boundary point k = (0, 0, 0.5)", "conduction_bottom_at": "near k = (0.38, −0.22, 0.11)", "least_direct_gap_eV": 4.48, "least_direct_gap_at": "near k = (0.33, −0.25, 0.25)", "band_gap_with_spin_orbit_eV": 4.43}, "structure": {"cell": {"a": 5.962, "b": 9.826, "c": 11.244, "alpha": 109.13, "beta": 100.95, "gamma": 99.01}, "sites": [["C", "2i", 0.0123, 0.2838, 0.0626], ["C", "2i", 0.0388, 0.8761, 0.5921], ["C", "2i", 0.059, 0.1985, 0.9487], ["C", "2i", 0.0336, 0.2773, 0.4573], ["C", "2i", 0.0618, 0.8103, 0.1738], ["C", "2i", 0.0877, 0.0416, 0.3321], ["C", "2i", 0.1604, 0.6384, 0.9482], ["C", "2i", 0.231, 0.348, 0.4325], ["C", "2i", 0.2344, 0.7302, 0.1795], ["C", "2i", 0.2847, 0.6433, 0.0676], ["C", "2i", 0.2875, 0.1095, 0.308], ["C", "2i", 0.3583, 0.2636, 0.3589], ["H", "2i", 0.0651, 0.6583, 0.4839], ["H", "2i", 0.1059, 0.2873, 0.1564], ["H", "2i", 0.192, 0.9329, 0.5738], ["H", "2i", 0.285, 0.4679, 0.4698], ["H", "2i", 0.3857, 0.044, 0.2497], ["H", "2i", 0.4211, 0.5836, 0.0751], ["H", "2i", 0.5129, 0.3165, 0.3389], ["O", "2i", 0.006, 0.8891, 0.2841], ["Br", "2i", 0.2356, 0.5243, 0.7955], ["Br", "2i", 0.2868, 0.0861, 0.9582], ["Br", "2i", 0.4087, 0.7443, 0.3435]], "relaxed_in": "r²SCAN+rVV10", "starting_structure": "a measured one from the Crystallography Open Database"}, "ground_state": {"method": "r²SCAN+rVV10", "program": "dft", "energy_above_hull_meV_per_atom": 254, "band_gap_eV": 3.54, "magnetic_order": "none"}, "notes_on_the_results": {"notes": ["Spin–orbit coupling doesn't change the gap in r²SCAN on this structure, and so is taken not to change HSE06's.", "The remaining notes are on the crystal's structure and ground state.", "Its volume ends 7% smaller than in the measured structure from which it began. The calculation leaves out thermal and zero-point expansion."]}, "run_times": {"this_property": ["HSE06 single point with band energies (46 atoms, 12 k-points, bands at 6 k-points): 23 s on 32 vCPUs (AMD EPYC).", "r²SCAN single point, 2 runs (46 atoms): 9 s (16 k-points) and 19 s (72 k-points) on 16 vCPUs (AMD EPYC).", "r²SCAN single point with band energies, 3 runs (46 atoms, 16 k-points): from 10 s (bands at 15 k-points) to 19 s (bands at 85 k-points) on 16 vCPUs (AMD EPYC), summing to 44 s.", "r²SCAN+SOC single point with band energies (46 atoms, 16 k-points, with a search for the band edges over many further k-points): 25 s on 16 vCPUs (AMD EPYC).", "Together these used 38 vCPU-minutes.", "Of these, the runs added for a study of the band edges with spin–orbit coupling (methods run: r²SCAN, r²SCAN+SOC) used 26 vCPU-minutes.", "A calculation may also rest on runs that weren't added for it."]}}